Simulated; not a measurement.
{"formula": "Rb5InBr6", "space_group": "C2/m", "property": "Bader charges", "method": {"name": "r²SCAN+rVV10, with Bader's analysis of the density", "program": "our DFT code", "known_error": "In our tests on over 100 crystals, our DFT code's and VASP's mean charges of an element differed by 0.01 e in the median, and by about 0.3 e at most, in perchlorates, where our DFT code's match a calculation with all the electrons."}, "notes": ["A Bader charge is not an oxidation state: in a salt it's usually smaller, and in an alloy it also counts how the atoms share the space.", "Our own script averages the atoms' charges, and gives any maximum of the density on a bond between two like atoms of a non-metal or metalloid to those atoms.", "The remaining notes are on the crystal's structure and ground state.", "The gap of a halide in r²SCAN+rVV10 is typically 25 to 35% too narrow, by our tests."], "structure": {"cell": {"a": 8.326, "b": 14.422, "c": 8.326, "beta": 109.47}, "sites": [["Rb", "2a", 0, 0, 0], ["Rb", "4g", 0, 0.333, 0], ["Rb", "4h", 0, 0.1666, 0.5], ["In", "2d", 0, 0.5, 0.5], ["Br", "4i", 0.2546, 0, 0.7465], ["Br", "8j", 0.2462, 0.3361, 0.7469]], "relaxed_in": "r²SCAN+rVV10", "starting_structure": "a calculated one from the Alexandria database"}, "values": {"mean_charges_e": {"Rb": 0.84, "In": 0.72, "Br": -0.82}, "mean_basin_volumes_Å3": {"Rb": 29.5, "In": 33.8, "Br": 47.3}}, "ground_state": {"method": "r²SCAN+rVV10", "program": "our DFT code", "energy_above_hull_meV_per_atom": 21, "magnetic_order": "none"}, "run_times": {"this_property": ["Our DFT code, r²SCAN+rVV10 single point with Bader charges (12 atoms, 100 k-points): 14 s on 16 vCPUs (Intel Xeon)."]}}